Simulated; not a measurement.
{"formula": "In2SnSiP4", "space_group": "Fmm2", "property": "relaxed structure and formation energy", "method": {"name": "r²SCAN", "program": "dft", "known_error": "On compounds other than oxides and halides in our tests, it missed measured formation enthalpies by 0.06 eV per atom and volumes by 1.6% on average. Its competing phases and elements may have used any of our builds. Put on one zero, their energies agreed within 0.13 meV per atom in nine of ten, but about one magnetic run in fifty ended in another state."}, "notes": ["A learned potential took the relaxation's first steps, and DFT finished it. No distortion of lower symmetry was looked for, except any that an order of spins or orbitals brings, so the crystal may be unstable against one.", "The values with spin–orbit coupling rest on a further run, with no atom moved. All the others leave it out.", "The hull is built from a list of measured and predicted phases of these elements, in the same method. Most of those were relaxed by a learned potential and then loosely by DFT, which in a few left the potential's cell as it was.", "The states at the Fermi level are averaged over about 0.1 eV.", "A label such as P1 counts that element's sites, in the structure's order.", "Our list of phases has no other structure of this formula, so none was compared.", "r²SCAN puts grey tin, the reference for Sn, about 0.1 eV per atom too far below white tin, the metal (against the real difference in Mehl et al., arXiv:2010.07168). So a metal's formation energy can be about 0.1 eV too high for each Sn atom, as our fit to measured intermetallics also finds, with a wide scatter. That changes its energy above the hull only where elemental Sn is a competing phase."], "structure": {"cell": {"a": 7.912, "b": 9.276, "c": 10.29}, "sites": [["In", "8b", 0.25, 0.25, 0], ["Sn", "4a", 0, 0, 0.2132], ["Si", "4a", 0, 0, 0.7509], ["P", "8c", 0, 0.2145, 0.6532], ["P", "8d", 0.235, 0, 0.8783]], "relaxed_in": "r²SCAN", "before_relaxation": {"source": "a calculated one from the Alexandria database", "space_group": "Fmm2", "cell": {"a": 7.983, "b": 9.339, "c": 10.329}, "sites": [["In", "8b", 0.25, 0.25, 0], ["Sn", "4a", 0, 0, 0.2128], ["Si", "4a", 0, 0, 0.7512], ["P", "8c", 0, 0.2148, 0.6536], ["P", "8d", 0.2342, 0, 0.8783]]}}, "values": {"formation_energy_eV_per_atom": -0.155, "energy_above_hull_meV_per_atom": 93, "cohesive_energy_eV_per_atom": 3.44, "band_gap_eV": 0.0, "states_at_fermi_level_per_eV_per_atom": 0.06, "unenhanced_sommerfeld_coefficient_mJ_per_K2_per_mol_of_atoms": 0.15, "density_g_per_cm3": 4.4, "volume_Å3_per_atom": 23.6, "magnetic_order": "none", "formation_energy_with_spin_orbit_eV_per_atom": -0.154, "band_gap_with_spin_orbit_eV": 0.0, "states_at_fermi_level_with_spin_orbit_per_eV_per_atom": 0.06, "dimensions_of_bonding": 3, "is_polar": true, "nearest_neighbours_Å": {"Si–P": 2.23, "In–P": 2.55, "Sn–P": 2.7}, "neighbours": {"In": "4 P (2 at 2.55 and 2 at 2.64 Å) [InP₄ tetrahedron, angles 102 to 123°]", "Sn": "4 P (2 at 2.70 and 2 at 2.72 Å) [SnP₄, with angles of 98, 102 and 154°]", "Si": "4 P (2 at 2.23 and 2 at 2.27 Å) [SiP₄ tetrahedron, angles 105 to 126°]", "P1": "1 Si at 2.23 Å, 2 In at 2.55 Å and 1 Sn at 2.72 Å", "P2": "1 Si at 2.27 Å, 2 In at 2.64 Å and 1 Sn at 2.70 Å"}, "shortest_distances_of_other_pairs_Å": {"In–Sn": 3.76, "In–In": 3.96, "Sn–Si": 3.98, "In–Si": 3.98}, "lowest_mixture_of_other_formulas": [{"formula": "InP", "space_group": "F-43m", "share_of_atoms": 0.5, "formation_energy_eV_per_atom": -0.378, "structure_is_from": "the Materials Project"}, {"formula": "SiP2", "space_group": "Pbam", "share_of_atoms": 0.375, "formation_energy_eV_per_atom": -0.158, "structure_is_from": "the Materials Project"}, {"formula": "Sn", "share_of_atoms": 0.125}], "energy_above_that_mixture_meV_per_atom": 93}, "notes_on_the_results": {"notes": ["Through its 4 P, In shares corners with 4 In (In–P–In 102 to 123°), 4 Sn and 4 Si. Through its 4 P, Sn shares corners with 8 In and 4 Si. Through its 4 P, Si shares corners with 8 In and 4 Sn.", "The formation energy is relative to tetragonal In, grey Sn, diamond Si and black P (measured enthalpies usually start from red P or else from white P, which lies higher).", "No moments survive from a start with parallel spins.", "It has no gap, as the valence and conduction bands overlap, by at least 0.67 eV.", "With spin–orbit coupling it has no gap, as the valence and conduction bands overlap by at least 0.67 eV. Without it there is none, as they overlap by at least 0.67 eV. The two overlaps come from different k-points, so a change in them needn't all be the coupling's."]}, "run_times": {"relaxation_and_ground_state": ["The learned potential PET-MAD, first guess at the structure, which DFT may not use (8 atoms): 9 s on 4 vCPUs (AMD EPYC).", "r²SCAN single point, 4 runs (8 atoms): from 10 s (192 k-points, light settings) to 17 s (8×8×8 k-mesh) on 4 vCPUs (AMD EPYC), summing to 56 s.", "r²SCAN relaxation (8 atoms, 6×6×6 k-mesh, 7 steps): 14 s on 16 vCPUs (AMD EPYC).", "r²SCAN single point with band energies, 2 runs (8 atoms, 288 k-points): 17 s (bands at 239 k-points) and 19 s (bands at 753 k-points) on 16 vCPUs (AMD EPYC).", "r²SCAN single point with band energies, 2 runs (8 atoms, 288 k-points): 17 s (bands at 25 k-points) and 18 s (bands at 24 k-points) on 4 vCPUs (AMD EPYC).", "r²SCAN single point with density of states (8 atoms, 5×5×5 k-mesh, 10×10×10 k-mesh for the density of states): 11 s on 16 vCPUs (AMD EPYC).", "r²SCAN+SOC single point with density of states (8 atoms, 5×5×5 k-mesh, 10×10×10 k-mesh for the density of states): 29 s on 16 vCPUs (AMD EPYC).", "r²SCAN+SOC single point with band energies (8 atoms, 5×5×5 k-mesh, bands at 10 k-points): 9 s on 16 vCPUs (AMD EPYC).", "Together these used 33 vCPU-minutes."]}}